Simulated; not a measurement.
{"formula": "UPtSn", "space_group": "F-43m", "property": "magnetic ground state among collinear orders", "method": {"name": "r²SCAN", "program": "dft", "known_error": "On compounds of Ce, Yb and the actinides in our tests, it told rightly whether a magnet has a net moment or is an antiferromagnet in 29 of 41, and gave moments to 30 of 43 that have no magnetic order."}, "notes": ["The moments are spins alone, and a site's is that within a sphere whose radius is about 0.4 of its atom's shortest bond.", "The values with spin–orbit coupling rest on a further run, with no atom moved and the spins started along c. All the others leave it out.", "A partly filled 5f shell has several states in r²SCAN, and a calculation can end in one that is up to 0.1 eV per atom above the lowest, with another gap and another ranking of the magnetic orders. In our tests, r²SCAN's volumes for metals with moments on uranium ran from 4% too small to 7% too large.", "The moments on uranium are the spins alone, without the orbital moment, which opposes the spin and is usually as large or larger. The real moments on uranium, and their order, may be quite different, and in many such metals they vanish.", "The fillings of the 5f orbitals in these states weren't compared, so some of the difference between them may not be a coupling of the spins.", "DFT can miss strong correlation in the 5f bands of uranium, so the real states at the Fermi level may be quite different.", "r²SCAN can give a metal moments that are too large, or that the real one lacks, and can choose the wrong order."], "caution": "Some of these results are doubtful; see the notes after them.", "structure": {"cell": {"a": 6.665}, "sites": [["U", "4a", 0, 0, 0], ["Pt", "4c", 0.25, 0.25, 0.25], ["Sn", "4b", 0.5, 0.5, 0.5]], "relaxed_in": "r²SCAN", "starting_structure": "a measured one from the Crystallography Open Database"}, "values": {"magnetic_order": "antiferromagnetic", "kind_of_order_is_decided_in_this_method": true, "net_moment_μB_per_formula_unit": 0.0, "site_moments_μB": {"U": [2.02, -2.02]}, "with_spin_orbit": {"sizes_of_spin_moments_μB": {"U": 1.86}}, "without_it_on_the_same_k_points": {"sizes_of_spin_moments_μB": {"U": 2.02}}, "list_of_orders_from_another_structure_or_filling": [{"order": "the ground state's order (spins opposed in 2/3 of the U–U pairs at 4.71 Å and 1/3 at 6.66 Å)", "energy_meV_per_magnetic_atom": -221}, {"order": "spins opposed in 2/3 of the U–U pairs at 4.71 Å and none at 6.66 Å", "energy_meV_per_magnetic_atom": -181}, {"order": "spins opposed in half of the U–U pairs at 4.71 Å and all at 6.66 Å", "energy_meV_per_magnetic_atom": -172}, {"order": "parallel spins", "energy_meV_per_magnetic_atom": 0}]}, "ground_state": {"method": "r²SCAN", "program": "dft", "energy_above_hull_meV_per_atom": 0}, "notes_on_the_results": {"notes": ["By their coarse meshes of k-points, the list's energies can be several meV off.", "Spins are opposed in 2/3 of the U–U pairs at 4.71 Å and in 1/3 at 6.67 Å.", "This is the lowest state found from five collinear starts. The list's distances and energies, per U, are from rougher runs with fewer k-points, on the structure to which parallel spins first relaxed. With the two compared states relaxed and with the full k-points, this state lies 39 meV per U below parallel spins. The list leaves out the state without moments, which lies at +693.", "Parallel spins gain 183 meV per U by a distortion that changes the crystal's symmetry, to which an opposed order led, and the comparison allows for that. Much of that gain may come from another filling of the f orbitals, and not from the atoms' moves.", "In its magnetic order, a distortion strains the crystal by up to 0.3%, which is averaged out in the structure that is given.", "The list is from before parallel spins gained 183 meV per U, so its differences hold much of that gain, and aren't couplings of the spins.", "Spin–orbit coupling takes the ground state's density of states at the Fermi level from 0.31 to 0.00 per eV per atom."]}}